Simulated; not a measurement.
{"formula": "ZrRu4Sn3", "space_group": "I4/mmm", "property": "Bader charges", "method": {"name": "r²SCAN, with Bader's analysis of the density", "program": "our DFT code", "known_error": "In our tests on over 100 crystals, our DFT code's and VASP's mean charges of an element differed by 0.01 e in the median, and by about 0.3 e at most, in perchlorates, where our DFT code's match a calculation with all the electrons."}, "notes": ["Sites are numbered by element in the order of the structure's list, and are given only where an element's atoms differ by 0.05 e or more.", "A Bader charge is not an oxidation state: in a salt it's usually smaller, and in an alloy it also counts how the atoms share the space.", "Our own script averages the atoms' charges, and gives any maximum of the density on a bond between two like atoms of a non-metal or metalloid to those atoms.", "Electrons between the atoms, as in an electride, count as an atom's unless the density has a maximum there.", "The values leave out spin–orbit coupling."], "values": {"mean_charges_e": {"Zr": 1.62, "Ru": -0.82, "Sn": 0.55}, "charges_of_unlike_sites_e": {"Sn1": 0.42, "Sn2": 0.61}, "mean_basin_volumes_Å3": {"Zr": 12.5, "Ru": 18.1, "Sn": 15.8}}, "structure": {"cell": {"a": 4.538, "c": 12.838}, "sites": [["Zr", "2a", 0, 0, 0], ["Ru", "8g", 0, 0.5, 0.1272], ["Sn", "2b", 0, 0, 0.5], ["Sn", "4e", 0, 0, 0.2483]], "relaxed_in": "r²SCAN", "starting_structure": "a calculated one from the Alexandria database"}, "ground_state": {"method": "r²SCAN", "program": "our DFT code", "energy_above_hull_meV_per_atom": 34, "magnetic_order": "none"}, "run_times": {"this_property": ["Our DFT code, r²SCAN single point with Bader charges (8 atoms, 800 k-points): 26 s on 4 vCPUs (AMD EPYC)."]}}